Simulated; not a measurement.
{"fragment": "SiFI", "formula": "SiFI", "face": "C54-TiSi₂(111)", "about": "Part of a network of reactions for the thermal atomic layer deposition of TiSi2 on itself. The slab was cut from the crystal at rev-vdW-DF2's lattice (a = 4.805, b = 8.267, c = 8.541 Å), and is 6.9 Å thick, with its lowest 42% of atoms held and Si outermost. In rev-vdW-DF2 it had the lowest surface energy of 26 endings of 9 low-index faces that aren't polar, each in its smallest cell, at chemical potentials midway between those of the film's equilibria with its two neighbouring solids. In rev-vdW-DF2's tests of this slab with Cl, CO and an adatom, a finer k-mesh than the energies' moved an energy of adsorption by up to 0.01 eV (1.1%), a wider cell (where the site was the same) by 0.006 eV (0.5%), and more held layers by 0.04 eV (3.5%), where the percentages are of those energies' mean size. The film is taken to be this form of the crystal, though it may grow in another, or be amorphous.", "method": "Plane-wave PAW DFT. rev-vdW-DF2 made the structures and vibrations, from starts that learned potentials proposed, and r²SCAN+rVV10, optB88-vdW and RPBE are single points on those structures. optB88-vdW is close kin to rev-vdW-DF2, so their agreement shows little, and RPBE has no dispersion, so it binds large fragments too weakly. A star marks what is adsorbed. Each fragment is alone in its cell on a clean face, where a film that grows is crowded and rough. Energies are electronic, with no zero-point energy unless they say so. The slab is Ti24Si48, with its lowest 30 atoms held, in a cell of 1.36 nm² by 22.5 Å, with a dipole correction. Its k-mesh is 2×2 shifted for structures and 3×3 for energies, which are extrapolated from a Gaussian smearing of 0.2 eV. Each energy had a search for lower electronic states. rev-vdW-DF2's also tested for a magnet, and the other methods have spin only where it found one. Free molecules and solids were relaxed in rev-vdW-DF2 too, in cells and meshes of their own, and each method has one cutoff for them and the slab. Atoms count as bonded within 1.22 times the sum of their covalent radii plus 0.1 Å, and hollows of different stacking aren't told apart. Wavenumbers are with the slab held still, so by the reduced mass the stretch of a bond to one of its atoms is too low, by up to about half where that atom is much the lighter.", "search": "The learned potential PET-MAD relaxed 112 starts, which were made by docking it at random sites. It then tried 64 changes to the lowest. Another learned potential relaxed 144 more starts. DFT relaxed 5 of the proposed structures.", "known_errors": ["Against 9 binding energies of H, O and small molecules on Ru, Rh and Ir, derived from measurements, the mean absolute error was 0.33 eV (29% of the mean size) in rev-vdW-DF2, 0.49 (43%) in r²SCAN+rVV10, 0.33 (29%) in optB88-vdW and 0.29 (25%) in RPBE. In rev-vdW-DF2, all of them were too strong. RPBE's error is mostly that of NH₃ and two alkanes, which it binds too weakly or not at all. In rev-vdW-DF2, 7 differences between them of over 0.2 eV (0.61 on average) were 25% off, and 100% had the right sign. So rev-vdW-DF2 missed our pass mark (0.2 eV and 25%, with differences under 50% off and 85% right in sign). Trends between faces are barely tested. No measured case had a halogen, a precursor or a large ligand, or was on Mo or a compound.", "A random 75 early fragments were searched again, about three times as hard and from another seed. In rev-vdW-DF2 that found a state over 0.1 eV lower (3% of a mean formation energy) in 6 of them, by at most 0.8 eV. The larger ones among them had had about 50 to 65 starts on PET-MAD, where later ones have 112."], "first_starts_that_became_something_else_on_PET-MAD": {"SiF* + I*": 16, "F* + I* + Si*": 1, "SiI* + F*": 1}, "formation_energy_eV": {"reaction": "HF(g) + SiH4(g) + HI(g) → SiFI* + 3 H2(g)", "rev-vdW-DF2": -2.48, "r²SCAN+rVV10": -2.5, "optB88-vdW": -2.49, "RPBE": -1.68, "range": "0.82 eV, 36% of their mean size (0.02 eV without RPBE)", "signs": "agree"}, "in_rev-vdW-DF2": {"bonded": "Si to 2 Si and 1 Ti", "bonds_to_the_slab_Å": {"Si2–Ti(s)": [2.48], "Si2–Si(s)": [2.56, 2.87]}, "own_bonds_Å": {"F1–Si2": 1.63, "Si2–I3": 2.51}, "bader_charge_e": -0.26, "bader_charges_e": {"F1": -0.87, "Si2": 1.05, "I3": -0.45}, "work_function_eV": {"clean": 4.68, "with_it": 4.88}, "d_band_centre_of_the_bonded_atoms_when_clean_eV": 1.13, "largest_move_of_a_slab_atom_Å": 0.05, "wavenumbers_cm-1": "23 28 55 72 175 201 211 364 786", "poses_and_their_eV_above_it_on_the_structures_mesh": [["Si to 2 Si and 1 Ti", 0.0], ["Si to 2 Si and 1 Ti", 0.03]], "structure_Å": "F1 0.00 0.00 2.41; Si2 -0.85 -0.88 1.34; I3 -1.29 -2.89 2.77; Ti(s) -1.50 -0.21 -0.95; Si(s) 0.46 -1.77 -0.67; Si(s) -3.16 -1.90 -0.02"}, "doubts": ["Some of these results are doubtful; see the notes after them."], "notes_on_the_results": {"doubts": ["In DFT 1 of its 5 starts didn't stay whole, and the lowest of those became SiF* + I*, so this minimum may be a high and short-lived one, whose energy is no guide to how strongly the face binds it."]}, "run_times": ["a search for a fragment's poses with the learned potential PET-MAD (75 atoms): 317 s on 16 vCPUs (Intel Xeon).", "relaxations with a learned potential, and not DFT (75 atoms): 21 s on one shared H100.", "rev-vdW-DF2 relaxation of a slab, 6 runs (72 to 75 atoms): 25 to 220 s each on 16 vCPUs (AMD EPYC, Intel Xeon).", "rev-vdW-DF2 single point on a slab, with a search for lower electronic states, 3 runs (72 to 75 atoms): 15 to 223 s each on 16 vCPUs (AMD EPYC).", "r²SCAN+rVV10 single point on a slab, with a search for lower electronic states, 2 runs (72 to 75 atoms): 68 to 81 s each on 16 vCPUs (AMD EPYC).", "optB88-vdW single point on a slab, with a search for lower electronic states, 2 runs (72 to 75 atoms): 23 to 62 s each on 16 vCPUs (AMD EPYC, Intel Xeon).", "RPBE single point on a slab, with a search for lower electronic states, 2 runs (72 to 75 atoms): 30 to 31 s each on 16 vCPUs (AMD EPYC).", "rev-vdW-DF2 force constants of an adsorbate by finite differences in the DFT code (75 atoms): 404 s on 16 vCPUs (Intel Xeon)."]}